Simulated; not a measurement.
{"formula": "Bi6SbO12", "space_group": "R-3", "property": "plasma frequency and Fermi velocity", "method": {"name": "r²SCAN", "program": "The DFT code and BoltzTraP2 26.3.1", "known_error": "In our tests on 28 metals, its plasma frequencies missed the measured ones by 13% in the median and were mostly too high, most of all in the magnets Fe and FeSn, at 1.7 and 2.6 times the measured."}, "notes": ["BoltzTraP2 interpolated the bands from 138 irreducible k-points. The sums over the Fermi surface are at 300 K, without spin–orbit coupling. The plasma frequency is Drude's, unscreened. All electrons are taken to have one mean free path λ, which isn't calculated. Correlations that make electrons heavier are left out."], "structure": {"cell": {"a": 10.328, "c": 9.416}, "sites": [["Bi", "18f", 0.0469, 0.2425, 0.66], ["Sb", "3a", 0, 0, 0], ["O", "18f", 0.0388, 0.2046, 0.3882], ["O", "18f", 0.045, 0.1802, 0.8843]], "relaxed_in": "r²SCAN", "starting_structure": "a calculated one from the Alexandria database"}, "values": {"plasma_frequency_eV": 1.31, "rms_fermi_velocity_1e5_m_per_s": 1.42, "resistivity_times_mean_free_path_1e-16_ohm_m2": 42.7, "lowest_plasma_frequency_eV": 1.19, "highest_plasma_frequency_eV": 1.53, "resistivity_times_mean_free_path_along_best_axis_1e-16_ohm_m2": 29.5, "resistivity_times_mean_free_path_along_worst_axis_1e-16_ohm_m2": 55.1}, "ground_state": {"method": "r²SCAN", "program": "dft", "energy_above_hull_meV_per_atom": 56, "magnetic_order": "none"}, "notes_on_the_results": {"notes": ["The plasma frequency is 1.19 eV in the ab plane and 1.53 along c, with a root mean square of 1.31. On their own k-mesh, these sums have 0.49 states per eV and atom at the Fermi level.", "The resistivity times λ is 55.1 × 10⁻¹⁶ Ω m² in the ab plane and 29.5 along c, with a harmonic mean of 42.7.", "The remaining notes are on the crystal's structure and ground state.", "The ground state's Fermi level lies about 0.1 eV below a gap of about 3.0 eV, with 1 hole between them for every 19 atoms."]}, "run_times": {"this_property": ["r²SCAN single point with band energies, 3 runs (19 atoms, 160 k-points): from 12 s (bands at 50 k-points) to 32 s (bands at 320 k-points) on 16 vCPUs (AMD EPYC), summing to 64 s.", "BoltzTraP2, band interpolation and Boltzmann transport, 2 runs (19 atoms, 5 bands): 4 s (50 irreducible k-points) and 4 s (138 irreducible k-points) on 4 vCPUs (AMD EPYC).", "Together these used 18 vCPU-minutes."]}}